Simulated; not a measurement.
{"formula": "C2H4F2O6Pb2S2", "space_group": "C2/c", "property": "relaxed structure and formation energy", "method": {"name": "r²SCAN+rVV10", "program": "dft", "known_error": "On molecular and organic crystals with hydrogen in our tests, none with a Hubbard U, it put 14 formation energies 0.1 eV per atom below their measured enthalpies, and made volumes 5% too small, on average. Its competing phases and elements may have used any of our builds. Put on one zero, their energies agreed within 0.13 meV per atom in nine of ten, but about one magnetic run in fifty ended in another state."}, "notes": ["A learned potential took the relaxation's first steps, and DFT finished it. No distortion of lower symmetry was looked for, except any that an order of spins or orbitals brings, so the crystal may be unstable against one.", "The values with spin–orbit coupling rest on a further run, with no atom moved. All the others leave it out. In our tests on four compounds of Pb, formation energies lay 0.12 eV per atom below measured enthalpies on average without the coupling, and 0.03 below with it.", "The hull is built from a list of measured and predicted phases of these elements, in the same method. Most of those were relaxed by a learned potential and then loosely by DFT, which in a few left the potential's cell as it was.", "Without spin–orbit coupling, which lowers free atoms of Tl, Pb, Bi and Po, the cohesive energy is too high.", "The formation energy leaves out zero-point energy, which matters with so much hydrogen.", "An organic compound can lie far above the hull and still keep, since its bonds change only over high barriers.", "The groups are judged by their atoms' distances, and leave out bonds to metals.", "A label such as H1 counts that element's sites, in the structure's order.", "Our list of phases has no other structure of this formula, so none was compared.", "The gap in r²SCAN+rVV10 is typically 20 to 30% too narrow, by our tests.", "With spin–orbit coupling a gap in r²SCAN+rVV10 is usually too narrow, so it needn't be nearer the real one than the gap without."], "structure": {"cell": {"a": 21.542, "b": 4.591, "c": 8.784, "beta": 100.11}, "sites": [["Pb", "8f", 0.1942, 0.0184, 0.352], ["H", "8f", 0.025, 0.2532, 0.6153], ["H", "8f", 0.0288, 0.2532, 0.4139], ["C", "8f", 0.0269, 0.3902, 0.5146], ["O", "8f", 0.0969, 0.2431, 0.1904], ["O", "8f", 0.1024, 0.2481, 0.9156], ["O", "8f", 0.1506, 0.3573, 0.5823], ["S", "8f", 0.1, 0.424, 0.0543], ["F", "8f", 0.2478, 0.4606, 0.8751]], "relaxed_in": "r²SCAN+rVV10", "before_relaxation": {"source": "a measured one from the Crystallography Open Database", "space_group": "C2/c", "cell": {"a": 21.483, "b": 4.618, "c": 8.845, "beta": 100.36}, "sites": [["Pb", "8f", 0.1943, 0.0133, 0.3521], ["H", "8f", 0.0238, 0.2662, 0.6036], ["H", "8f", 0.0271, 0.2662, 0.424], ["C", "8f", 0.0281, 0.3915, 0.5152], ["O", "8f", 0.0987, 0.2456, 0.1886], ["O", "8f", 0.1034, 0.2486, 0.9169], ["O", "8f", 0.15, 0.359, 0.5823], ["S", "8f", 0.1006, 0.4233, 0.0543], ["F", "8f", 0.2483, 0.4587, 0.8754]]}}, "values": {"formation_energy_eV_per_atom": -1.24, "energy_above_hull_meV_per_atom": 96, "cohesive_energy_eV_per_atom": 4.35, "band_gap_eV": 4.93, "gap_is_direct": false, "least_direct_gap_eV": 4.95, "density_g_per_cm3": 4.98, "volume_Å3_per_atom": 11.88, "magnetic_order": "none", "formation_energy_with_spin_orbit_eV_per_atom": -1.198, "band_gap_with_spin_orbit_eV": 4.35, "least_direct_gap_with_spin_orbit_eV": 4.4, "covalent_groups_of_non_metals_per_formula_unit": {"C2H4O6S2": 1}, "dimensions_of_bonding": 3, "is_polar": false, "nearest_neighbours_Å": {"H–C": 1.09, "O–S": 1.47, "Pb–O": 2.47, "Pb–F": 2.48}, "neighbours": {"Pb": "4 O (2 at 2.47 to 2.53 and 2 at 2.84 to 2.95 Å) and 4 F at 2.48 to 2.65 Å [1 more O at 3.34 Å]", "H1 and H2": "1 C at 1.09 Å", "C": "2 H at 1.09 Å (110° apart), 1 C at 1.52 Å and 1 S at 1.77 Å (C–C–S 110°)", "O1 and O2": "1 S at 1.47 Å and 1 Pb at 2.47 to 2.53 Å (S–O–Pb 122 to 127°)", "O3": "1 S at 1.47 Å and 2 Pb at 2.84 and 2.95 Å", "S": "3 O at 1.47 Å and 1 C at 1.77 Å", "F": "4 Pb at 2.48 to 2.65 Å"}, "shortest_distances_of_other_pairs_Å": {"Pb–Pb": 3.86}, "lowest_mixture_of_other_formulas": [{"formula": "Pb2(SO4)F2", "space_group": "C2/c", "share_of_atoms": 0.5, "formation_energy_eV_per_atom": -1.96, "structure_is_from": "the Materials Project"}, {"formula": "H2O", "space_group": "R-3", "share_of_atoms": 0.333, "formation_energy_eV_per_atom": -1.067, "structure_is_from": "the Materials Project"}, {"formula": "C", "share_of_atoms": 0.111}, {"formula": "S", "share_of_atoms": 0.056}], "energy_above_that_mixture_meV_per_atom": 96}, "measured": ["Measured at 100 K: a = 21.483 Å, b = 4.618 Å, c = 8.845 Å and β = 100.36° (Rogow et al., Chemistry of Materials, 2007; COD 4001405). The relaxed volume is 0.9% smaller. In the measured cell, the relaxed fractional coordinates put every atom but H within 0.05 Å of its measured place, and every H within 0.12 Å. A measured place of H is often rough, above all where it was found with X-rays, which hardly see H and put it too near the atom that it is bonded to.", "Measured: volume 11.99 Å³/atom (100 K, diffraction)."], "notes_on_the_results": {"notes": ["Through its 4 O and 4 F, Pb shares edges with 6 Pb, and corners with 2 Pb and 4 S. Through its 3 O, S shares corners with 4 Pb. That count leaves out C.", "The formation energy is relative to fcc Pb, H₂ molecules, graphite, O₂ molecules, orthorhombic S₈ and F₂ molecules.", "The relaxed crystal is itself among the listed phases, and the Materials Project or the COD lists a sample in its space group.", "No moments survive from a start with parallel spins.", "The band gap is indirect, from the zone-boundary point k = (0.5, 0.5, 0) to a point near k = (0.35, 0.42, 0.18). At their nearest, the two edges' k-points lie 0.17 Å⁻¹ apart. The least direct gap lies at a point near k = (0, 0.5, 0). Here k is in the reciprocal axes of the conventional cell."]}, "run_times": {"relaxation_and_ground_state": ["The learned potential PET-MAD, first guess at the structure, which DFT may not use (36 atoms): 18 s on 4 vCPUs (Intel Xeon).", "r²SCAN+rVV10 single point, 2 runs (36 atoms, 25 k-points): 7 s and 11 s (spin-polarised) on 16 vCPUs (AMD EPYC).", "r²SCAN+rVV10 relaxation, 2 runs (36 atoms): 19 s (120 k-points, 2 steps) and 24 s (25 k-points, 10 steps) on 16 vCPUs (AMD EPYC).", "r²SCAN+rVV10 single point with band energies, 3 runs (36 atoms, 25 k-points): from 11 s (bands at 45 k-points) to 22 s (bands at 76 k-points) on 16 vCPUs (AMD EPYC), summing to 44 s.", "r²SCAN+rVV10+SOC single point with band energies, 2 runs (36 atoms, 25 k-points): 26 s (bands at 11 k-points) and 66 s (with a search for the band edges over many further k-points) on 16 vCPUs (AMD EPYC).", "Together these used 54 vCPU-minutes."]}}